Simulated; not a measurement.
{"formula": "CsBiSnBr6", "space_group": "P312", "property": "Bader charges", "method": {"name": "r²SCAN+rVV10, with Bader's analysis of the density", "program": "our DFT code", "known_error": "In our tests on over 100 crystals, our DFT code's and VASP's mean charges of an element differed by 0.01 e in the median, and by about 0.3 e at most, in perchlorates, where our DFT code's match a calculation with all the electrons."}, "notes": ["A Bader charge is not an oxidation state: in a salt it's usually smaller, and in an alloy it also counts how the atoms share the space.", "Our own script averages the atoms' charges, and gives any maximum of the density on a bond between two like atoms of a non-metal or metalloid to those atoms.", "The values leave out spin–orbit coupling.", "The remaining notes are on the crystal's structure and ground state.", "Without spin–orbit coupling, the gap in r²SCAN+rVV10 of a compound of Pb, Bi or Po can be far wider than the real one, as it is in PbTe and Bi₂Te₃.", "With spin–orbit coupling a gap in r²SCAN+rVV10 is usually too narrow, so it needn't be nearer the real one than the gap without."], "values": {"mean_charges_e": {"Cs": 0.87, "Bi": 1.54, "Sn": 1.21, "Br": -0.6}, "mean_basin_volumes_Å3": {"Cs": 40.9, "Bi": 22.3, "Sn": 23.9, "Br": 43.2}}, "structure": {"cell": {"a": 7.597, "c": 7.475}, "sites": [["Cs", "1a", 0, 0, 0], ["Bi", "1d", "1/3", "2/3", 0.5], ["Sn", "1f", "2/3", "1/3", 0.5], ["Br", "6l", 0.0106, 0.3907, 0.2685]], "relaxed_in": "r²SCAN+rVV10", "starting_structure": "a calculated one from the Alexandria database"}, "ground_state": {"method": "r²SCAN+rVV10", "program": "our DFT code", "energy_above_hull_meV_per_atom": 58, "magnetic_order": "none"}, "notes_on_the_results": {"notes": ["The basins leave out 7% of the cell, where the density is under 0.001 electrons per bohr³."]}, "run_times": {"this_property": ["Our DFT code, r²SCAN+rVV10 single point with Bader charges (9 atoms, 5×5×5 k-mesh): 39 s on 4 vCPUs (Intel Xeon)."]}}